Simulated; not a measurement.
{"formula": "La2Fe2O7", "space_group": "Fd-3m", "property": "magnetic ground state among collinear orders", "method": {"name": "r²SCAN+U (U = 2.5 eV on Fe)", "program": "dft", "known_error": "On oxides and halides with a U in our tests, it told rightly whether a magnet has a net moment or is an antiferromagnet in 158 of 184, missed measured ordered moments by 0.3 μB on average, and gave an order to 10 of 11 that really have none. Its competing phases and elements may have used any of our builds. Put on one zero, their energies agreed within 0.13 meV per atom in nine of ten, but about one magnetic run in fifty ended in another state."}, "notes": ["The moments are spins alone, and a site's is that within a sphere whose radius is about 0.4 of its atom's shortest bond.", "The polarisation is averaged over about 0.1 eV."], "caution": "Some of these results are doubtful; see the notes after them.", "values": {"magnetic_order": "ferromagnetic", "kind_of_order_is_decided_in_this_method": true, "net_moment_μB_per_formula_unit": 8.0, "magnetisation_T": 0.67, "site_moments_μB": {"Fe": 3.66}, "spin_polarisation_at_fermi_level_percent": 100, "whole_band_gap_of_the_insulating_spin_eV": 2.29, "list_of_orders": [{"order": "parallel spins", "energy_meV_per_magnetic_atom": 0}, {"order": "spins opposed in 1/4 of the Fe–Fe pairs at 3.67 Å and half at 6.36 Å", "energy_meV_per_magnetic_atom": 44}, {"order": "spins opposed in 1/3 of the Fe–Fe pairs at 3.67 Å and 2/3 at 6.36 Å", "energy_meV_per_magnetic_atom": 77}, {"order": "spins opposed in 2/3 of the Fe–Fe pairs at 3.67 Å and 1/3 at 6.36 Å", "energy_meV_per_magnetic_atom": 107}]}, "structure": {"origin_choice": 2, "cell": {"a": 10.389}, "sites": [["La", "16c", 0, 0, 0], ["Fe", "16d", 0.5, 0.5, 0.5], ["O", "8a", 0.125, 0.125, 0.125], ["O", "48f", 0.4265, 0.125, 0.125]], "relaxed_in": "r²SCAN+U (U = 2.5 eV on Fe)", "starting_structure": "a guess, made by putting other elements into another crystal's structure, and relaxing or resizing it with learned potentials"}, "ground_state": {"method": "r²SCAN+U", "program": "dft", "energy_above_hull_meV_per_atom": 135}, "notes_on_the_results": {"notes": ["By their coarse meshes of k-points, the list's energies can be several meV off.", "In r²SCAN the crystal comes out antiferromagnetic instead.", "This is the lowest state found from six collinear starts. The list's distances and energies, per Fe, are from rougher runs with fewer k-points, on the structure relaxed from parallel spins. With the two compared states relaxed and with the full k-points, the best other state lies 26 meV per Fe higher. The list leaves out further states, from +145 up.", "The Fe ions lie on a symmetry axis and, by a rough count from the net moment, may have their d level partly filled, and no run started from a Jahn–Teller distortion that alternates from ion to ion. So r²SCAN+U could have missed a gap that needs such a distortion, or an order of the orbitals or charges.", "The electrons with a U may settle in several states, and this is the lowest that a search found in this cell.", "It is a half-metal, with its gap in the minority spin.", "The crystal comes out as a metal with its U, which suits insulators: a U favours moments, and an order of charges or orbitals that would open a gap can be missed."]}}